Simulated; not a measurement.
{"formula": "Ca2ScAlO", "space_group": "P4/mmm", "property": "electric field gradients and quadrupole couplings", "method": {"name": "r²SCAN", "program": "dft", "known_error": "In our tests on 74 crystals, 83 quadrupole couplings of various elements lay typically 10% from the measured ones, and within 25% four times in five, though small ones can be far off."}, "notes": ["The gradients are for atoms at rest. Vzz is the tensor's principal value of largest size. A coupling is the size of eQVzz/h, for the isotope's tabulated quadrupole moment Q (Stone, IAEA, INDC(NDS)-0833, 2021)."], "caution": "Some of these results are doubtful; see the notes after them.", "structure": {"cell": {"a": 4.727, "c": 4.522}, "sites": [["Ca", "2e", 0, 0.5, 0.5], ["Sc", "1a", 0, 0, 0], ["Al", "1c", 0.5, 0.5, 0], ["O", "1b", 0, 0, 0.5]], "relaxed_in": "r²SCAN", "starting_structure": "a calculated one from the Alexandria database"}, "values": {"sites": {"Ca": {"Vzz_1e21_V_per_m2": -1.71, "asymmetry": 0.64, "isotope": "43Ca", "quadrupole_coupling_size_MHz": 1.69, "highest_NQR_line_MHz": 0.347}, "Sc": {"Vzz_1e21_V_per_m2": -2.83, "asymmetry": 0.0, "isotope": "45Sc", "quadrupole_coupling_size_MHz": 15.1, "highest_NQR_line_MHz": 3.23}, "Al": {"Vzz_1e21_V_per_m2": -0.94, "asymmetry": 0.0, "Vzz_axis": "along c", "isotope": "27Al", "quadrupole_coupling_size_MHz": 3.33, "highest_NQR_line_MHz": 0.999}, "O": {"Vzz_1e21_V_per_m2": 2.31, "asymmetry": 0.0, "isotope": "17O", "quadrupole_coupling_size_MHz": 1.43, "highest_NQR_line_MHz": 0.429}}}, "ground_state": {"method": "r²SCAN", "program": "dft", "energy_above_hull_meV_per_atom": 81, "magnetic_order": "none"}, "notes_on_the_results": {"notes": ["By Löwdin's projections, Al's p orbital along the axis of Vzz holds 0.99 electrons, and the two across it 0.95 each on average. These counts move charge from anions to cations, so they compare only between sites with like neighbours, and to about 0.03 electron. In our tests an imbalance of under 0.2 electron followed the gradient poorly.", "At Ca, Sc and O, a coarser mesh of k-points may change the gradient by up to a quarter, or by 0.04 × 10²¹ V/m² where it is small."]}, "run_times": {"this_property": ["r²SCAN single point with electric field gradients, 2 runs (5 atoms): 12 s (1,764 k-points) and 36 s (3,744 k-points) on 4 vCPUs (Intel Xeon).", "r²SCAN single point (5 atoms, 864 k-points): 6 s on 4 vCPUs (AMD EPYC).", "Together these used 3.6 vCPU-minutes."]}}